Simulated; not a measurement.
{"formula": "Y4IrTe2S", "space_group": "P2/m", "property": "electric field gradients and quadrupole couplings", "method": {"name": "r²SCAN+rVV10", "program": "dft", "known_error": "These runs use's own PAW data, which differ from the ground state's."}, "notes": ["The gradients are for atoms at rest. Vzz is the tensor's principal value of largest size. A coupling is the size of eQVzz/h, for the isotope's tabulated quadrupole moment Q (Stone, IAEA, INDC(NDS)-0833, 2021). A site's number counts its element's sites in the structure's order.", "Spin–orbit coupling is left out, which can move the gradients at and beside Ir and Te. In our tests it moved some heavy elements' by next to nothing, and Bi's in Bi₂Se₃ by over half."], "caution": "Some of these results are doubtful; see the notes after them.", "structure": {"cell": {"a": 7.254, "b": 4.084, "c": 7.419, "beta": 108.7}, "sites": [["Y", "2m", 0.2554, 0, 0.7871], ["Y", "2n", 0.224, 0.5, 0.2052], ["Ir", "1a", 0, 0, 0], ["Te", "1f", 0, 0.5, 0.5], ["Te", "1g", 0.5, 0, 0.5], ["S", "1e", 0.5, 0.5, 0]], "relaxed_in": "r²SCAN+rVV10", "starting_structure": "a calculated one from the Alexandria database"}, "values": {"sites": {"Y1": {"Vzz_1e21_V_per_m2": -4.3, "asymmetry": 0.15}, "Y2": {"Vzz_1e21_V_per_m2": 2.44, "asymmetry": 0.6}, "Ir": {"Vzz_1e21_V_per_m2": -28.8, "asymmetry": 0.29, "Vzz_axis": "at 74° to its shortest bond (to Y)", "isotope": "191Ir", "quadrupole_coupling_size_MHz": 568, "highest_NQR_line_MHz": 288}, "Te1": {"Vzz_1e21_V_per_m2": 6.32, "asymmetry": 0.27}, "Te2": {"Vzz_1e21_V_per_m2": 9.33, "asymmetry": 0.58}, "S": {"Vzz_1e21_V_per_m2": -1.28, "asymmetry": 0.33, "isotope": "33S", "quadrupole_coupling_size_MHz": 2.14, "highest_NQR_line_MHz": 1.09}}}, "ground_state": {"method": "r²SCAN+rVV10", "program": "dft", "energy_above_hull_meV_per_atom": 37, "magnetic_order": "none"}, "notes_on_the_results": {"notes": ["By Löwdin's projections in the DFT code, Ir's d orbitals hold 8.18 electrons, and dxy + dx²−y² − (dxz + dyz)/2 − dz² is +0.08, with z along the axis of Vzz. These counts move charge from anions to cations, so they compare only between sites with like neighbours, and to about 0.03 electron. A positive imbalance makes Vzz more positive, but uneven p orbitals, which aren't counted, often outweigh it.", "The gradient at Ir is less sure than the known error says.", "At Y1, Y2, Te1, Te2 and S, a coarser mesh of k-points may change the gradient by up to a quarter, or by 0.04 × 10²¹ V/m² where it is small."]}, "run_times": {"this_property": ["r²SCAN+rVV10 single point with electric field gradients (8 atoms, 1,936 k-points): 35 s on 16 vCPUs (Intel Xeon).", "r²SCAN+rVV10 single point with electric field gradients on a coarser k-mesh as a check (8 atoms, 936 k-points): 2.7 min on 4 vCPUs (Intel Xeon).", "r²SCAN+rVV10 single point (8 atoms, 420 k-points): 17 s on 16 vCPUs (AMD EPYC).", "Together these used 25 vCPU-minutes."]}}